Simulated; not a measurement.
{"formula": "PrNi4B", "space_group": "P6/mmm", "property": "Bader charges", "method": {"name": "r²SCAN, with Bader's analysis of the density", "program": "our DFT code", "known_error": "In our tests on ten compounds of lanthanides with 4f in the core, our DFT code's charge on the lanthanide was 0.03 to 0.08 e higher than VASP's, and no other element's differed by more."}, "notes": ["Sites are numbered by element in the order of the structure's list, and are given only where an element's atoms differ by 0.05 e or more.", "A Bader charge is not an oxidation state: in a salt it's usually smaller, and in an alloy it also counts how the atoms share the space.", "Our own script averages the atoms' charges, and gives any maximum of the density on a bond between two like atoms of a non-metal or metalloid to those atoms.", "Electrons between the atoms, as in an electride, count as an atom's unless the density has a maximum there.", "The remaining notes are on the crystal's structure and ground state.", "Pr is calculated as trivalent, with its 4f electrons held in the core, so their moment and levels are left out. Its PAW file is pslibrary's, regenerated with an added f projector that was set by agreement with VASP."], "values": {"mean_charges_e": {"Pr": 1.48, "Ni": -0.28, "B": -0.35}, "charges_of_unlike_sites_e": {"Ni1": -0.33, "Ni2": -0.27}, "mean_basin_volumes_Å3": {"Pr": 17.9, "Ni": 12.7, "B": 7.9}}, "structure": {"cell": {"a": 5.056, "c": 6.917}, "sites": [["Pr", "1a", 0, 0, 0], ["Pr", "1b", 0, 0, 0.5], ["Ni", "2c", "1/3", "2/3", 0], ["Ni", "6i", 0.5, 0, 0.2938], ["B", "2d", "1/3", "2/3", 0.5]], "relaxed_in": "r²SCAN", "starting_structure": "a calculated one from the Materials Project"}, "ground_state": {"method": "r²SCAN", "program": "our DFT code", "energy_above_hull_meV_per_atom": 0, "magnetic_order_without_4f_moments": "none"}, "run_times": {"this_property": ["Our DFT code, r²SCAN single point with Bader charges (12 atoms, 700 k-points): 43 s on 4 vCPUs (AMD EPYC)."]}}